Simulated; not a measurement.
{"formula": "Pd", "space_group": "Fm-3m", "property": "lattice thermal conductivity", "of": {"temperature_K": 600}, "method": {"name": "the phonons' Boltzmann equation with three-phonon, four-phonon and isotope scattering but none by electrons or spins, and wave-like tunnelling between branches, on forces from r²SCAN", "program": "The DFT code, phono3py 4.13 and FourPhonon 1.3, with our own scripts for the force constants", "known_error": "In our test on six metals, against the lattice's part in published calculations that have the electrons' scattering, three came within 15% and three were about 2 to 4 times too high, and four carbides and nitrides that we checked for their high values were 4 to 9 times too high."}, "notes": ["The conductivity is a mean over directions, for the perfect lattice as it is at 0 K, whether or not that survives to this temperature.", "The force constants were fitted to the forces in 66 randomly displaced supercells.", "The forces are those of its ferromagnetic order at 0 K. Heat that the spins carry is left out, and so is their scattering of phonons.", "In r²SCAN the crystal has no gap, or one of under 0.1 eV. Heat that electrons carry, which is most of a good metal's, is left out, and so is their scattering of phonons. In our test, InAs, InSb and black phosphorus, whose calculated gaps are under 0.1 eV, came within 13% of their measured conductivities. Cu, TiC and θ-TaN came within 15% of the lattice's part in published calculations that have that scattering, but W was 4 times as high. Al was about 2 to 3.5 times as high as published even without it.", "The strongest bonds set the cubic forces' share, which says little of a loosely held atom.", "The carriers' medians are weighted by the heat that each mode carries, and that of the free path needn't be the product of the other two. These medians follow whichever modes still carry the heat, so more scattering can raise them.", "Branches are counted from the lowest at each wavevector.", "The phonons' mesh has 29,791 wavevectors, and a listed mode's share of the heat is that of all its equivalent wavevectors together. The modes nearest Γ also stand for the longer waves that the mesh misses, so their shares, and those of the lowest frequencies, depend on the mesh. The four-phonon rates are sampled at random, so the lifetime and share of a mode that is scattered mostly that way can be far off.", "Tunnelling between branches is in the conductivity, and is left out of the shares of the heat and of the medians. Tunnelling isn't calculated again for any figure in grains, with one isotope or without four-phonon scattering.", "The grains' walls are taken to scatter every phonon.", "The heat capacity and the diffusivity too are the vibrations' alone.", "The supercells' electrons are smeared by 0.2 eV, which weakens any anomaly that comes from the Fermi surface.", "Wavevectors q are in the reciprocal axes of the conventional cell."], "caution": "The crystal's structure or ground state is in some doubt; see the notes after the results.", "values": {"conductivity_W_per_m_K": 6.0, "isotopically_pure_conductivity_W_per_m_K": 6.1, "conductivity_in_100_nm_grains_W_per_m_K": 5.3, "lattice_thermal_diffusivity_mm2_per_s": 2.2, "isochoric_heat_capacity_MJ_per_m3_K": 2.74, "heat_carriers": {"median_free_path_nm": 4.6, "median_speed_km_per_s": 2.1, "median_lifetime_ps": 1.8, "percent_of_heat_capacity_that_carries_half_the_heat": 14}, "frequency_below_which_heat_is_carried_cm-1": {"50%": 113, "90%": 163}, "percent_of_heat_by_frequency_cm-1": {"0 to 20": 3, "20 to 40": 10, "40 to 60": 8, "60 to 80": 8, "80 to 100": 11, "100 to 120": 17, "120 to 140": 18, "140 to 160": 14, "160 to 180": 7, "over 180": 4}, "percent_of_heat_by_branch": {"1": 27, "2": 37, "3": 35}, "modes_that_carry_the_most_heat": [{"branch": 3, "at": "q = (2/31, 0, 0)", "equivalent_wavevectors": 6, "frequency_cm-1": 24, "speed_km_per_s": 4.3, "lifetime_ps": 91, "percent_of_heat": 2.7}, {"branch": 3, "at": "q = (1/31, 1/31, 1/31)", "equivalent_wavevectors": 8, "frequency_cm-1": 23, "speed_km_per_s": 4.9, "lifetime_ps": 34, "percent_of_heat": 1.8}, {"branch": 3, "at": "q = (3/31, 1/31, 1/31)", "equivalent_wavevectors": 24, "frequency_cm-1": 42, "speed_km_per_s": 4.6, "lifetime_ps": 16, "percent_of_heat": 1.6}, {"branch": 3, "at": "q = (2/31, 2/31, 0)", "equivalent_wavevectors": 12, "frequency_cm-1": 37, "speed_km_per_s": 4.7, "lifetime_ps": 17, "percent_of_heat": 1.0}, {"branch": 3, "at": "q = (4/31, 2/31, 0)", "equivalent_wavevectors": 24, "frequency_cm-1": 56, "speed_km_per_s": 4.5, "lifetime_ps": 7.6, "percent_of_heat": 0.6}, {"branch": 1, "at": "q = (3/31, 1/31, 1/31)", "equivalent_wavevectors": 24, "frequency_cm-1": 20, "speed_km_per_s": 2.5, "lifetime_ps": 19, "percent_of_heat": 0.6}, {"branch": 3, "at": "q = (3/31, 3/31, 1/31)", "equivalent_wavevectors": 24, "frequency_cm-1": 57, "speed_km_per_s": 4.6, "lifetime_ps": 6.1, "percent_of_heat": 0.5}, {"branch": 3, "at": "q = (4/31, 0, 0)", "equivalent_wavevectors": 6, "frequency_cm-1": 48, "speed_km_per_s": 4.2, "lifetime_ps": 27, "percent_of_heat": 0.5}], "heat_capacity_weighted_anharmonic_linewidth_percent_of_frequency": 3.2, "cubic_forces_at_classical_thermal_displacements_percent_of_harmonic": 25, "four_phonon_percent_of_heat_carrying_phonons_scattering": 21, "tunnelling_percent_of_conductivity": 1}, "structure": {"cell": {"a": 3.912}, "sites": [["Pd", "4a", 0, 0, 0]], "relaxed_in": "r²SCAN", "starting_structure": "a measured one from the Crystallography Open Database"}, "ground_state": {"method": "r²SCAN", "program": "dft", "energy_above_hull_meV_per_atom": 0, "magnetic_order": "ferromagnetic"}, "notes_on_the_results": {"notes": ["The conductivity would be 43% higher without four-phonon scattering, and 16% lower in the relaxation-time approximation. The rise without four-phonon scattering is more than those collisions' share suggests, partly since it rests on modes with little other scattering, which are sampled coarsely.", "Our own correction for the longest sound waves, which phono3py's mesh samples poorly, gives 3% of the conductivity.", "A separate calculation of its harmonic spectrum, by frozen waves, found no imaginary mode at its own wavevectors.", "The remaining notes are on the crystal's structure and ground state.", "Learned potentials relaxed some other structures of this formula and put them higher, and DFT didn't calculate them, so one may still be lower.", "DFT often gives a metal weak moments that the real one lacks, so this one's may not be real."]}, "run_times": {"this_property": ["Drawing of randomly displaced supercells: 1 s on 4 vCPUs (AMD EPYC).", "r²SCAN single point, 70 runs (spin-polarised): from 27 s (16 atoms, 4×4×4 k-mesh) to 7.1 min (32 atoms, 48 k-points) on 16 vCPUs, summing to 2.8 h.", "phono3py and FourPhonon, phonon Boltzmann transport with three-phonon scattering and randomly sampled four-phonon processes, after a fit of force constants to given forces (1 atom, 29,791 three-phonon q-points): 5.1 min on 16 vCPUs (AMD EPYC).", "Together these used 46 vCPU-hours."]}}